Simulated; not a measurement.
{"title": "A matched pair for the selective deposition of TaN: Ta(NMe₂)₅, with AcOH as the inhibitor, on Cu(111) and on SiOCH", "precursor": "Ta(NMe₂)₅ [pentakis(dimethylamido)tantalum]", "inhibitor": "AcOH [acetic acid]", "co-reactant": "NH₃ [ammonia]", "series": ["Selective deposition: each precursor, after AcOH [acetic acid], on two surfaces. The first is bare Cu(111), and the second is methylated amorphous SiO₂ (a model of SiOCH), with 2.8 Si–CH₃ and 1.4 OH per nm²", "Selective deposition: Ta(NMe₂)₅ [pentakis(dimethylamido)tantalum], after each inhibitor, on two surfaces. The first is bare Cu(111), and the second is methylated amorphous SiO₂ (a model of SiOCH), with 2.8 Si–CH₃ and 1.4 OH per nm²"], "method": "Plane-wave PAW DFT, on periodic slabs. Learned potentials quenched any glass and proposed the poses and paths, and r²SCAN+rVV10 refined the lowest, so it gives the structures, bond lengths and charges. The other functionals' energies are single points on those structures, with hybrids only where the slab has a gap. A lower pose or path may exist, and only a few sorts of first reaction were searched. On a layer those were up to three sorts at what is left of the surface, and one attack on the inhibitor.", "known_errors": "Such calculations failed our test of whether they predict a measured selectivity. A kinetic rule, which we fixed beforehand, turned their energies into a call of growth on one surface, on the other, or with no selectivity. It was right for 22 of 50 published cases (44%), where always saying “no selectivity” is right for 25. Of the 25 selective cases it got 6 and had 3 backwards, and it called 9 of the other 25 selective. Where all the functionals agreed it was right for 19 of 38. On 24 further cases it got 11, as does that same guess. This tests the slabs, the energies and that rule together, and says nothing of any one energy's accuracy. The simpler comparisons of rates that are given here weren't tested themselves, and neither they nor the methods' agreement should be read as a forecast of whether or where a film grows. Each surface is one small, ideal patch, which is taken to stay as it is. A rate is that of the most reactive site that was found, however scarce, so a face with few such sites can seem as reactive as one with many. Steps, grain boundaries, dirt, later reactions, the precursor's decomposition in the gas and the growth of nuclei are left out, so a ratio of first steps' rates isn't a film's selectivity. This method's transition states missed our check against measurements: r²SCAN+rVV10 put 18 of 19, mostly of small molecules on silicon and metals, lower against the gas than experiments do, and was off by 0.38 eV on average (76% of their mean size, or 3.7 decades in a rate at 250 °C), and rev-vdW-DF2 by 0.30 eV (59%). A second check judged r²SCAN+rVV10's mean errors by pass marks that we fixed beforehand. Its measurements are mostly of small molecules, and its desorptions mostly of weakly bound ones, near 200 K. The 55 free-energy barriers to desorption from metals were 22% off, mostly too high, which passes, but is no better than guessing one value for all (rev-vdW-DF2 was 30% off, mostly too low, and misses). Without Au and Ag r²SCAN+rVV10's error is 32%, which would miss. The 31 on bare oxides and graphite were 18% off, which passes (rev-vdW-DF2 was 29% off, and misses). The 20 prefactors of desorption were 1.5 decades off, mostly too high, which only just passes, but is no better than guessing one value for all. The 16 free-energy barriers to a first reaction on metals were 26% off, mostly too low, which misses (rev-vdW-DF2 was 26% off, mostly too low, and misses). The 14 free-energy barriers to a layer's decomposition on metals were 51% off, mostly too high, which misses, and is no better than guessing one value for all (rev-vdW-DF2 was 50% off, and misses). The worst was four times too high, in a perfect layer that left its fragments no free site, and 3 more layers gave no value. The 10 chances that a precursor reacts at a collision were 4.2 decades off, too high in 8, which misses, and is no better than guessing one value for all (rev-vdW-DF2 was 4.0 decades off, too high in 8, and misses). About half of those references are our estimates from the dose that saturates a face, whereas the calculation is for its best site. The 12 chances that H₂ or CH₄ reacts at a collision with a metal were 1.6 decades off, too high in 12, which passes (rev-vdW-DF2 was 1.0 decades off, too high in 10, and passes). The 43 full layers' densities were 27% off, which misses. On metals the outcome was right for 42 of 43 molecules that react on heating, and 18 of 27 that leave whole, which misses. Another 5 of its slowest cases hadn't ended. No rate was checked for a precursor of Mo, Ru or Hf, on a native oxide, or for any precursor on a layer. The SiOCH slab may not be in its lowest form. ", "definitions": "Energies are electronic ones, in eV, with no zero-point term. A binding energy, a top and a reaction energy count from the surface and the molecule apart, and are negative where they lie lower. A reaction's top is its highest saddle, or what stands in for one, and its products may lie higher still. Its barrier is that top above the whole molecule's bound state, as it's given. No barrier was searched between that state and the gas or a path's start, so the desorption barrier is taken as the binding's size. A reaction's values are those of the site where its path was followed, and its product may lie lower at another. A table of the fastest reaction's rates takes each method's own fastest at each temperature. But on a layer each reaction's way in from the gas was followed too, and gives the top where it's the harder step. A layer's loss counts from the intact layer, with any co-reactant apart. It's that of one of the better-held molecules, so a weaker one may go sooner, and the last ones later. A method that has no value for it is given r²SCAN+rVV10's in the fates. Those and the uptakes are a freshly dosed layer's, before any co-reactant. A star marks what is bound to the surface, and ·H a molecule or ligand that has taken up a hydrogen.", "rates": {"about": "Rates are by transition-state theory, from each named method's energies on r²SCAN+rVV10's structures, with a value for each temperature. The spread is the range of the methods' logarithms. rev-vdW-DF2 and optB88-vdW are close kin, so their agreement shows little. Gases are ideal, with their translation, rigid rotation, symmetry number and spin. Calculated vibrations are r²SCAN+rVV10's harmonic ones, of the whole molecule and of the surface's light atoms that it engages. A small imaginary one counts as real, and any under 50 cm⁻¹ is raised to that. Estimated vibrations come from a rule of ours, which turns a gas's rigid motions into soft vibrations and is fitted to calculated ones, so their prefactors are only typical ones. On 919 calculated states, most of them outside that fit, it misses the free energy's thermal part by 12% on average (about 13-fold in a rate at 280 °C), and by far more with bulky ligands, so it's shifted to match a like calculated state where there is one. For a bulky precursor that is bonded or reacting on an insulator's layer, that shift instead comes from fits of ours to how tightly its structure is held, made on about 4,000 calculated states. With each face left out in turn, they miss those states' thermal part by 5% on average (about threefold in a rate at 250 °C). They're less sure in the most crowded states, and at a top that is no saddle. On a conductor's layer the same fits are used, and are less sure, since they were made on insulators. They're corrected there by half of their mean miss on the clean face, for that precursor or else for others. Every site is taken to cover 0.2 nm², to match the calculated one, to ignore its neighbours and to trap each molecule that strikes it while it's empty. Desorption follows from that by detailed balance. “At once” marks a constant over kT/h, about 10¹³ s⁻¹, where this theory fails and no spread is given. A reaction's rate is how fast an unreacted site is converted for good, if that were its only reaction. A product can fall back until its by-product leaves, or until a further step uses it up, which is assumed to take a second. Only the time that a site spends unreacted is counted, so a rate can exceed that step's. A layer's group that leaves as a molecule counts as lost only once it's in the gas. An H atom that splits off an arriving molecule on a metal is assumed not to return. The rate includes the wait for a molecule, so it can't exceed the collisions, and methods that all reach that limit may still differ on the barrier. Tunnelling, other conformers and a weakly bound molecule's free gliding are left out, so the spread isn't the whole error. These are single steps on an ideal face, and not rates of growth.", "celsius": [150, 250, 350], "pressures_Pa": {"precursor": 10, "inhibitor": 100, "co-reactant": 100}}, "surfaces": {"Cu(111)": {"is": "bare Cu(111)", "work_function_eV": {"r²SCAN+rVV10": 4.93}}, "SiOCH": {"is": "methylated amorphous SiO₂ (a model of SiOCH), with 2.8 Si–CH₃ and 1.4 OH per nm²", "note": "This is one patch of 1.5 nm² of one glass, whose sites differ from each other and from other patches'. It has strained small rings, and hollows about 5 Å deep. Its methyls are all on top, where a real low-k film also has them inside, and often pores.", "slab's_band_edges_from_the_vacuum_eV": {"r²SCAN+rVV10": {"highest_filled": -7.73, "lowest_empty": -1.43}, "HSE06-D3(BJ)": {"highest_filled": -8.57, "lowest_empty": -1.24}}}}, "precursor_on_the_clean_surfaces": {"Cu(111)": {"cell": "0.88 nm², 64 atoms before the gas, 4×4 k-points and 510 eV", "doubts": ["Some of these results are doubtful; see the notes after them."], "whole_molecule": {"held_by": "no bond or hydrogen bond, going by distances", "shortest_distances_Å": {"its H to the face's Cu": 2.33}, "bader_charge_of_the_bound_molecule_e": 0.0, "binding_energy_eV": {"r²SCAN+rVV10": -1.32, "rev-vdW-DF2": -1.03, "optB88-vdW": -1.34, "spread": "0.31 eV (23%)"}, "vibrations": "calculated", "desorption": {"log10_prefactor_per_second_at_250_C": 18.3, "log10_rate_constant_per_second": {"r²SCAN+rVV10": [2.8, 5.8, 7.8], "rev-vdW-DF2": [6.3, 8.6, 10.1], "optB88-vdW": [2.6, 5.6, 7.6], "spread": [3.7, 3.0, 2.5]}}}, "fastest_reaction_by_r²SCAN+rVV10_at_250_C": {"equation": "Ta(NMe₂)₅ → C₁₀H₂₉N₅Ta* + H*, by C–H scission", "doubts": ["Some of these results are doubtful; see the notes after them."], "sort": "scission of one of its C–H bonds", "lengths_at_its_top_Å": {"C–H, parting": 1.8}, "bader_charge_of_the_gas's_atoms_at_its_end_e": -0.24, "barrier_eV": {"r²SCAN+rVV10": 0.67, "rev-vdW-DF2": 0.69, "optB88-vdW": 0.75, "spread": "0.08 eV (12%)"}, "top_eV": {"r²SCAN+rVV10": -0.65, "rev-vdW-DF2": -0.34, "optB88-vdW": -0.59, "spread": "0.31 eV (48%)"}, "reaction_energy_eV": {"r²SCAN+rVV10": -0.87, "rev-vdW-DF2": -0.47, "optB88-vdW": -0.72, "spread": "0.40 eV (46%)"}, "vibrations": "calculated", "log10_prefactor_per_second_at_250_C": 12.7, "notes_on_the_results": {"doubts": ["By r²SCAN+rVV10 at 250 °C its H could return within a second, so its rate holds only if that H is carried off.", "On its path the molecule comes near its periodic image, so the values include that contact."]}}, "log10_rate_of_the_fastest_reaction_per_site_per_second": {"r²SCAN+rVV10": [4.1, 4.0, 3.8], "rev-vdW-DF2": [3.2, 2.3, 1.7], "optB88-vdW": [4.0, 4.0, 3.5], "spread": [0.9, 1.7, 2.1]}, "other_reactions": [{"equation": "Ta(NMe₂)₅ → Ta(NMe₂)₄* + NMe₂*", "doubts": ["Some of these results are doubtful; see the notes after them."], "r²SCAN+rVV10": {"reaction_energy_eV": -0.8}, "notes_on_the_results": {"doubts": ["At 250 °C its product mostly falls back.", "On its path the molecule comes near its periodic image, so the values include that contact."]}}], "notes_on_the_results": {"doubts": ["The bound molecule comes within 2.6 Å of its periodic image, so its energy includes that contact."]}}, "SiOCH": {"cell": "1.45 nm², 109 atoms before the gas, 1×1 k-points and 540 eV", "whole_molecule": {"held_by": "1 hydrogen bond between its N and the face's H", "shortest_distances_Å": {"its N to the face's H": 1.73}, "bader_charge_of_the_bound_molecule_e": 0.07, "binding_energy_eV": {"r²SCAN+rVV10": -0.96, "rev-vdW-DF2": -0.87, "optB88-vdW": -1.21, "HSE06-D3(BJ)": -1.04, "ωB97M-V": -0.99, "spread": "0.34 eV (35%)"}, "vibrations": "calculated", "desorption": {"log10_prefactor_per_second_at_250_C": 19.6, "log10_rate_constant_per_second": {"r²SCAN+rVV10": [9.5, 11.4, 12.8], "rev-vdW-DF2": [10.6, 12.3, "at once"], "optB88-vdW": [6.5, 9.0, 10.7], "HSE06-D3(BJ)": [8.6, 10.7, 12.1], "ωB97M-V": [9.2, 11.2, 12.5], "spread": [4.1, 3.3, null]}}}, "fastest_reaction_by_r²SCAN+rVV10_at_250_C": {"equation": "O–H* + Ta(NMe₂)₅ → O–Ta(NMe₂)₄* + HNMe₂", "sort": "exchange of its NMe₂ with the face's O–H", "lengths_at_its_top_Å": {"O–H, parting": 1.16, "H–N, forming": 1.33, "Ta–O, forming": 3.36}, "barrier_eV": {"r²SCAN+rVV10": 0.08, "rev-vdW-DF2": 0.06, "optB88-vdW": 0.05, "HSE06-D3(BJ)": 0.07, "ωB97M-V": 0.13, "spread": "0.08 eV"}, "top_eV": {"r²SCAN+rVV10": -0.88, "rev-vdW-DF2": -0.8, "optB88-vdW": -1.16, "HSE06-D3(BJ)": -0.97, "ωB97M-V": -0.85, "spread": "0.36 eV (41%)"}, "reaction_energy_with_the_by_product_in_the_gas_eV": {"r²SCAN+rVV10": -1.38, "rev-vdW-DF2": -1.3, "optB88-vdW": -1.61, "HSE06-D3(BJ)": -1.58, "ωB97M-V": -1.5, "spread": "0.31 eV (22%)"}, "desorption_barrier_of_the_by_product_eV": {"r²SCAN+rVV10": 0.32, "rev-vdW-DF2": 0.19, "optB88-vdW": 0.34, "HSE06-D3(BJ)": 0.18, "ωB97M-V": 0.4, "spread": "0.22 eV (69%)"}, "vibrations": "calculated"}, "log10_rate_of_the_fastest_reaction_per_site_per_second": {"r²SCAN+rVV10": [4.1, 4.1, 4.0], "rev-vdW-DF2": [4.1, 4.0, 3.9], "optB88-vdW": [4.1, 4.1, 4.0], "HSE06-D3(BJ)": [4.1, 4.1, 4.0], "ωB97M-V": [4.1, 4.1, 4.0], "spread": [0.0, 0.1, 0.1]}}}, "inhibitor_on_the_clean_surfaces": {"Cu(111)": {"cell": "0.88 nm², 64 atoms before the gas, 4×4 k-points and 540 eV", "whole_molecule": {"held_by": "1 bond between its O and the face's Cu", "shortest_distances_Å": {"its O to the face's Cu": 2.08}, "bader_charge_of_the_bound_molecule_e": -0.03, "binding_energy_eV": {"r²SCAN+rVV10": -0.67, "rev-vdW-DF2": -0.47, "optB88-vdW": -0.52, "spread": "0.20 eV (30%)"}, "vibrations": "calculated", "desorption": {"log10_prefactor_per_second_at_250_C": 16.1, "log10_rate_constant_per_second": {"r²SCAN+rVV10": [9.0, 10.4, 11.3], "rev-vdW-DF2": [11.4, 12.3, 12.9], "optB88-vdW": [10.8, 11.8, 12.5], "spread": [2.4, 1.9, 1.6]}}}, "fastest_reaction_by_r²SCAN+rVV10_at_250_C": {"equation": "AcOH → OAc* + H*, by O–H scission", "doubts": ["Some of these results are doubtful; see the notes after them."], "sort": "scission of its O–H bond", "lengths_at_its_top_Å": {"O–H, parting": 1.51}, "bader_charge_of_the_gas's_atoms_at_its_end_e": -0.95, "barrier_eV": {"r²SCAN+rVV10": 0.68, "rev-vdW-DF2": 0.71, "optB88-vdW": 0.72, "spread": "0.04 eV (6%)"}, "vibrations": "calculated", "log10_prefactor_per_second_at_250_C": 13.1, "notes_on_the_results": {"doubts": ["By r²SCAN+rVV10 at 250 °C its H could return within a second, so its rate holds only if that H is carried off."]}}, "log10_rate_of_the_fastest_reaction_per_site_per_second": {"r²SCAN+rVV10": [3.5, 3.2, 3.1], "rev-vdW-DF2": [0.8, 1.0, 1.2], "optB88-vdW": [1.3, 1.4, 1.6], "spread": [2.7, 2.2, 1.9]}, "other_reactions": [{"equation": "AcOH → C₂H₃O₂* + H*, by C–H scission"}]}, "SiOCH": {"cell": "1.45 nm², 109 atoms before the gas, 1×1 k-points and 540 eV", "doubts": ["Some of these results are doubtful; see the notes after them."], "whole_molecule": {"held_by": "1 hydrogen bond between its O and the face's H and 1 hydrogen bond between its H and the face's O", "shortest_distances_Å": {"its O to the face's H": 1.76, "its H to the face's O": 1.98}, "bader_charge_of_the_bound_molecule_e": 0.01, "binding_energy_eV": {"r²SCAN+rVV10": -0.85, "rev-vdW-DF2": -0.79, "optB88-vdW": -0.95, "HSE06-D3(BJ)": -0.86, "ωB97M-V": -0.85, "spread": "0.16 eV (19%)"}, "vibrations": "calculated", "desorption": {"log10_prefactor_per_second_at_250_C": 17.1, "log10_rate_constant_per_second": {"r²SCAN+rVV10": [8.2, 9.9, 11.1], "rev-vdW-DF2": [8.9, 10.5, 11.5], "optB88-vdW": [7.0, 8.9, 10.2], "HSE06-D3(BJ)": [8.1, 9.9, 11.0], "ωB97M-V": [8.2, 9.9, 11.1], "spread": [1.9, 1.6, 1.3]}}}, "fastest_reaction_by_r²SCAN+rVV10_at_250_C": {"equation": "OH* + AcOH → OAc* + H₂O", "sort": "condensation of its O–H with the face's O–H group", "lengths_at_its_top_Å": {"O–H, parting": 1.18, "Si–O, parting": 1.8, "H–O, forming": 1.21, "Si–O, forming": 1.83}, "barrier_eV": {"r²SCAN+rVV10": 0.83, "rev-vdW-DF2": 0.84, "optB88-vdW": 0.92, "HSE06-D3(BJ)": 0.91, "ωB97M-V": 0.94, "spread": "0.11 eV (13%)"}, "reaction_energy_with_the_by_product_in_the_gas_eV": {"r²SCAN+rVV10": 0.08, "rev-vdW-DF2": 0.09, "optB88-vdW": 0.02, "HSE06-D3(BJ)": 0.06, "ωB97M-V": 0.04, "spread": "0.07 eV"}, "desorption_barrier_of_the_by_product_eV": {"r²SCAN+rVV10": 0.4, "rev-vdW-DF2": 0.36, "optB88-vdW": 0.4, "HSE06-D3(BJ)": 0.39, "ωB97M-V": 0.37, "spread": "0.04 eV (10%)"}, "vibrations": "calculated", "log10_prefactor_per_second_at_250_C": 11.6}, "log10_rate_of_the_fastest_reaction_per_site_per_second": {"r²SCAN+rVV10": [0.1, 0.1, 0.0], "rev-vdW-DF2": [-0.7, -0.6, -0.5], "optB88-vdW": [0.3, 0.2, 0.2], "HSE06-D3(BJ)": [-0.7, -0.6, -0.5], "ωB97M-V": [-1.2, -1.0, -0.9], "spread": [1.5, 1.2, 1.1]}, "other_reactions": [{"equation": "AcOH → OAc* + H*, by O–H scission, opening one of the face's Si–O bonds", "notes_on_the_results": {"doubts": ["At 250 °C its product mostly falls back."]}}], "notes_on_the_results": {"doubts": ["The search for poses also met a reacted state (AcOH → C₂H₄O₂(CH₃)*, with what it took from the face in brackets) at about -1.0 eV in r²SCAN+rVV10, below the bound molecule and every product on the surface that is given. No path to it is given, so the molecule may be held more firmly than these values and rates suggest."]}}}, "inhibitor_layers": {"Cu(111)": {"form": "a layer of C₂H₃O₂ from AcOH, held by O–Cu bonds (AcOH → C₂H₃O₂* + ½ H₂)", "molecules_in_the_cell": 10, "molecules_per_nm2": 6.7, "height_Å": 4.5, "bonds_to_the_face": {"O–Cu": {"for_each_molecule": 2.2, "mean_Å": 2.01}}, "share_of_the_face_hidden_from_above": 0.97, "widest_opening_from_above_Å": 0.6, "widest_opening_with_one_missing_Å": 2.1, "energy_of_adding_the_first_eV": {"r²SCAN+rVV10": -0.81, "rev-vdW-DF2": -0.52, "optB88-vdW": -0.62, "spread": "0.29 eV (36%)"}, "loss_by_heat": {"equation": "C₂H₃O₂* → C₂H₃O* + O*", "doubts": ["An acid's layer on a metal may also decompose by C–H scission, which wasn't searched, and so may go far sooner than this.", "Some of these results are doubtful; see the notes after them."], "top_eV": {"r²SCAN+rVV10": 2.34, "rev-vdW-DF2": 2.34, "optB88-vdW": 2.38, "spread": "0.04 eV (2%)"}, "reaction_energy_eV": {"r²SCAN+rVV10": 2.23, "rev-vdW-DF2": 2.28, "optB88-vdW": 2.32, "spread": "0.09 eV (4%)"}, "vibrations": "calculated and estimated", "log10_rate_of_crossing_its_top_per_molecule_per_second": {"r²SCAN+rVV10": [-14.0, -8.8, -5.3], "rev-vdW-DF2": [-14.0, -8.8, -5.3], "optB88-vdW": [-14.5, -9.2, -5.6], "spread": [0.5, 0.4, 0.3]}, "notes_on_the_results": {"doubts": ["By r²SCAN+rVV10 at 250 °C its product mostly falls back, so its rate of crossing is an upper limit on its decomposing by this path.", "In C₂H₃O₂* → C₂H₃O* + O* nothing was followed to the gas. Its products lie where the path ended, which may be far above their lowest places. So the molecule may decompose nearly as fast as it crosses that top.", "At the top of C₂H₃O₂* → CH₃* + CO₂ one of the face's Cu atoms is pulled 3.0 Å out of it. The top's energy includes that, so it isn't the reaction's on a flat face."]}}, "loss_by_NH₃": {"equation": "C₂H₃O₂* + NH₃ → AcOH + NH₂*", "doubts": ["Some of these results are doubtful; see the notes after them."], "top_eV": {"r²SCAN+rVV10": 0.28, "rev-vdW-DF2": 0.39, "optB88-vdW": 0.39, "spread": "0.11 eV (39%)"}, "reaction_energy_with_the_by_product_in_the_gas_eV": {"r²SCAN+rVV10": 0.95, "rev-vdW-DF2": 0.78, "optB88-vdW": 0.94, "spread": "0.17 eV (18%)"}, "the_same_with_the_product_settled_to_a_lower_form_which_the_rates_do_not_use_eV": {"r²SCAN+rVV10": 0.74, "rev-vdW-DF2": 0.56, "optB88-vdW": 0.73, "spread": "0.18 eV (24%)"}, "vibrations": "calculated", "notes_on_the_results": {"doubts": ["This is of NH₃'s binding. The face has rearranged under the bound molecule, in that 2 of its Cu–O bonds parted. The binding includes that, and no barrier to it was searched for."]}}}, "SiOCH": {"form": "a layer of C₂H₃O₂ from AcOH, held by O–Si bonds, in place of some of the face's OH (AcOH + OH* → C₂H₃O₂* + H₂O)", "doubts": ["Some of these results are doubtful; see the notes after them."], "molecules_in_the_cell": 1, "molecules_per_nm2": 0.7, "height_Å": 2.2, "bonds_to_the_face": {"O–Si": {"for_each_molecule": 1.0, "mean_Å": 1.66}}, "share_of_the_face_hidden_from_above": 0.12, "widest_opening_from_above_Å": 12.2, "face's_protons_left_in_the_cell": {"O–H": 1}, "energy_of_adding_the_first_eV": {"r²SCAN+rVV10": 0.01, "rev-vdW-DF2": 0.06, "optB88-vdW": -0.03, "HSE06-D3(BJ)": 0.01, "ωB97M-V": -0.04, "spread": "0.10 eV"}, "loss_by_NH₃": {"equation": "C₂H₃O₂* + NH₃ → AcOH + NH₂*", "top_eV": {"r²SCAN+rVV10": 0.29, "rev-vdW-DF2": 0.27, "optB88-vdW": 0.26, "HSE06-D3(BJ)": 0.32, "ωB97M-V": 0.44, "spread": "0.18 eV (62%)"}, "reaction_energy_with_the_by_product_in_the_gas_eV": {"r²SCAN+rVV10": 0.44, "rev-vdW-DF2": 0.35, "optB88-vdW": 0.44, "HSE06-D3(BJ)": 0.38, "ωB97M-V": 0.45, "spread": "0.10 eV (23%)"}, "vibrations": "calculated"}, "notes_on_the_results": {"doubts": ["The layer that we call full hides 12% of the face, not counting the face's own groups, and has an opening 12.2 Å wide. Molecules in another form might fill that."]}}}, "precursor_on_a_full_layer": {"Cu(111)": {"cell": "1.48 nm², with 178 atoms in the slab and its layer, 2×2 k-points and a cutoff of 540 eV", "not_searched": ["The products of an attack at the O that anchors the inhibitor, with a ligand going to the face's Cu didn't keep their bonds as DFT relaxed them."], "whole_molecule": {"held_by": "no bond or hydrogen bond, going by distances", "shortest_distances_Å": {"its H to an inhibitor's H": 2.29}, "height_of_its_Ta_above_the_undisturbed_layer's_highest_heavy_atom_Å": 4.5, "bader_charge_of_the_bound_molecule_e": 0.0, "binding_energy_eV": {"r²SCAN+rVV10": -0.6, "rev-vdW-DF2": -0.5, "optB88-vdW": -0.78, "spread": "0.28 eV (47%)"}, "vibrations": "estimated", "desorption": {"log10_rate_constant_per_second": {"r²SCAN+rVV10": ["at once", "at once", "at once"], "rev-vdW-DF2": ["at once", "at once", "at once"], "optB88-vdW": [11.7, "at once", "at once"]}}}, "fastest_reaction_by_r²SCAN+rVV10_at_250_C": {"equation": "Ta(NMe₂)₅ → C₁₀H₂₉N₅Ta* + H*, by C–H scission", "doubts": ["Its way in between the inhibitors wasn't followed all the way from the gas, and may have a higher point.", "Some of these results are doubtful; see the notes after them."], "sort": "scission of one of its C–H bonds", "lengths_at_its_top_Å": {"C–H, parting": 1.82}, "barrier_eV": {"r²SCAN+rVV10": 2.71, "rev-vdW-DF2": 3.02, "optB88-vdW": 2.9, "spread": "0.31 eV (11%)"}, "vibrations": "estimated", "log10_prefactor_per_second_at_250_C": 11.9, "notes_on_the_results": {"doubts": ["By r²SCAN+rVV10 at 250 °C its H could return within a second, so its rate holds only if that H is carried off.", "Its product has a TaC₁₀H₂₉N₅ with no bond to the face or the layer. Whether that would stay wasn't calculated.", "The search moved inhibitors by up to 2.2 Å across the face, and the energies include that. No barrier to those moves was calculated, so the layer may block more than this shows."]}}, "log10_rate_of_the_fastest_reaction_per_site_per_second": {"r²SCAN+rVV10": [-28.3, -23.6, -20.4], "rev-vdW-DF2": [-33.1, -27.6, -23.7], "optB88-vdW": [-27.0, -23.7, -20.5], "spread": [6.1, 4.0, 3.3]}}, "SiOCH": {"cell": "1.45 nm², with 114 atoms in the slab and its layer, 1×1 k-points and a cutoff of 540 eV", "whole_molecule": {"held_by": "no bond or hydrogen bond, going by distances", "shortest_distances_Å": {"its H to the face's H": 2.17}, "height_of_its_Ta_above_the_undisturbed_layer's_highest_heavy_atom_Å": 1.5, "bader_charge_of_the_bound_molecule_e": 0.01, "binding_energy_eV": {"r²SCAN+rVV10": -0.64, "rev-vdW-DF2": -0.57, "optB88-vdW": -0.93, "HSE06-D3(BJ)": -0.77, "ωB97M-V": -0.75, "spread": "0.36 eV (56%)"}, "vibrations": "estimated", "desorption": {"log10_rate_constant_per_second": {"r²SCAN+rVV10": ["at once", "at once", "at once"], "rev-vdW-DF2": ["at once", "at once", "at once"], "optB88-vdW": [9.8, 11.7, 13.0], "HSE06-D3(BJ)": [11.8, "at once", "at once"], "ωB97M-V": [12.1, "at once", "at once"]}}}, "fastest_reaction_by_r²SCAN+rVV10_at_250_C": {"equation": "O–H* + Ta(NMe₂)₅ → O–Ta(NMe₂)₄* + HNMe₂", "sort": "exchange of its NMe₂ with the face's O–H", "lengths_at_its_top_Å": {"O–H, parting": 1.17, "H–N, forming": 1.35, "Ta–O, forming": 3.37}, "barrier_eV": {"r²SCAN+rVV10": 0.94, "rev-vdW-DF2": 0.88, "optB88-vdW": 0.88, "HSE06-D3(BJ)": 0.96, "ωB97M-V": 1.01, "spread": "0.13 eV (14%)"}, "reaction_energy_with_the_by_product_in_the_gas_eV": {"r²SCAN+rVV10": -0.75, "rev-vdW-DF2": -0.68, "optB88-vdW": -1.01, "HSE06-D3(BJ)": -0.94, "ωB97M-V": -0.92, "spread": "0.33 eV (44%)"}, "desorption_barrier_of_the_by_product_eV": {"r²SCAN+rVV10": 0.31, "rev-vdW-DF2": 0.16, "optB88-vdW": 0.28, "HSE06-D3(BJ)": 0.14, "ωB97M-V": 0.36, "spread": "0.22 eV (71%)"}, "vibrations": "calculated and estimated", "log10_prefactor_per_second_at_250_C": 13.9}, "log10_rate_of_the_fastest_reaction_per_site_per_second": {"r²SCAN+rVV10": [-5.8, -5.0, -4.5], "rev-vdW-DF2": [-5.9, -5.1, -4.6], "optB88-vdW": [-1.5, -1.6, -1.7], "HSE06-D3(BJ)": [-4.4, -4.0, -3.6], "ωB97M-V": [-5.3, -4.7, -4.2], "spread": [4.4, 3.5, 2.9]}, "other_reactions": [{"equation": "[C₂H₃O₂]* + Ta(NMe₂)₅ → NMe₂* + [C₂H₃O₂]Ta(NMe₂)₄, where the inhibitor's group is in square brackets", "r²SCAN+rVV10": {"reaction_energy_with_the_by_product_in_the_gas_eV": -0.79}}]}}, "precursor_on_a_layer_with_one_molecule_missing": {"Cu(111)": {"cell": "1.48 nm², with 171 atoms in the slab and its layer, 2×2 k-points and a cutoff of 540 eV", "whole_molecule": {"held_by": "no bond or hydrogen bond, going by distances", "shortest_distances_Å": {"its H to an inhibitor's H": 2.06}, "height_of_its_Ta_above_the_undisturbed_layer's_highest_heavy_atom_Å": 3.0, "bader_charge_of_the_bound_molecule_e": 0.01, "binding_energy_eV": {"r²SCAN+rVV10": -0.86, "rev-vdW-DF2": -0.65, "optB88-vdW": -1.04, "spread": "0.39 eV (45%)"}, "vibrations": "estimated", "desorption": {"log10_prefactor_per_second_at_250_C": 19.6, "log10_rate_constant_per_second": {"r²SCAN+rVV10": [10.7, 12.4, "at once"], "rev-vdW-DF2": ["at once", "at once", "at once"], "optB88-vdW": [8.5, 10.7, 12.1]}}}, "fastest_reaction_by_r²SCAN+rVV10_at_250_C": {"equation": "Ta(NMe₂)₅ → C₁₀H₂₉N₅Ta* + H*, by C–H scission", "doubts": ["Some of these results are doubtful; see the notes after them."], "sort": "scission of one of its C–H bonds", "lengths_at_its_top_Å": {"C–H, parting": 1.8}, "barrier_eV": {"r²SCAN+rVV10": 1.81, "rev-vdW-DF2": 1.97, "optB88-vdW": 1.93, "spread": "0.16 eV (9%)"}, "top_eV": {"r²SCAN+rVV10": 0.95, "rev-vdW-DF2": 1.32, "optB88-vdW": 0.88, "spread": "0.44 eV (46%)"}, "vibrations": "estimated", "log10_prefactor_per_second_at_250_C": 12.2, "notes_on_the_results": {"doubts": ["The search moved inhibitors by up to 2.4 Å across the face, and the energies include that. No barrier to those moves was calculated, so the layer may block more than this shows."]}}, "log10_rate_of_the_fastest_reaction_per_site_per_second": {"r²SCAN+rVV10": [-14.2, -12.2, -10.8], "rev-vdW-DF2": [-17.4, -14.8, -12.9], "optB88-vdW": [-10.0, -8.8, -7.9], "spread": [7.4, 6.0, 5.0]}, "other_reactions": [{"equation": "Ta(NMe₂)₅ → Ta(NMe₂)₄* + NMe₂*", "doubts": ["Some of these results are doubtful; see the notes after them."], "notes_on_the_results": {"doubts": ["It rises to its products, with no saddle.", "At 250 °C its product mostly falls back.", "The search moved inhibitors by up to 2.7 Å across the face, and the energies include that. No barrier to those moves was calculated, so the layer may block more than this shows.", "The search drew one of the face's own Cu atoms 5.6 Å up, and the energies include that. No barrier to that was calculated.", "The search drew one of the face's own Cu atoms 5.7 Å up in the products, and the energies include that. No barrier to that was calculated."]}}]}, "SiOCH": "The cell holds one molecule, so this is the clean surface."}, "comparison": {"about": "These are calculated steps on ideal slabs, and no forecast of whether or where a film grows, even where the methods agree. A rule that we built on such steps called 22 of 50 published cases of selective deposition rightly (44%), where always saying “no selectivity” gets 25. What follows comes from the same states as the rates above. The precursor's uptake is how often an empty site gains it for at least a second. Where the bound molecule stays that long, every collision is assumed to count, less any that a calculated saddle before that state turns back. Otherwise it's the collisions times the chance of its likeliest reaction that leaves its central atom there. It has a range where a product can fall back or carry that atom off, or where the whole molecule, if it ignored its neighbours, would fill most sites but leaves within a second, as the further step that uses that state up takes a second or no time. Where r²SCAN+rVV10 has a by-product leave within that second, its calculated exit is the further step, and gives no range. By our own criterion the inhibitor stays where a lone molecule takes the layer's form within 100 s at 100 Pa, and then can't return to the gas within a second. A form that loses an H to a metal, or an acidic one to a bare metallic nitride's N or a metal's adsorbed O (whose hop to the metal is assumed), stays instead unless it's over 0.2 eV uphill in free energy, with that H adsorbed or gone as H₂ at 0.1 Pa, and always where we lack the H's energy. The layer is then taken to be complete, unless heat removes one of its molecules, or takes one over the top of a scission on a metal (other than a β hydrogen's), within a second, which may only thin it, and the precursor then has no rate. Nor has it where a form that wouldn't last crosses such a top, or loses one of two fragments other than H, sooner than it returns to the gas. Otherwise, where no form stays the surface is taken to be clean, though a few molecules may still break there, and where only another form does, whose layer wasn't calculated, the precursor has no rate. A layer is full by our own cut-off on what a further molecule gains, and a missing molecule's site is as it was before the inhibitor came. Further bonds, cross-links and reactions of a molecule's leftover ligands are left out, and only a few sorts of loss were searched. A form that has given off a by-product is assumed not to return, though on a hydroxylated oxide it might, by taking a neighbouring OH's proton.", "the_inhibitor's_fate": {"Cu(111)": {"note": "These leave out a possible way of decomposing, which wasn't searched.", "r²SCAN+rVV10": ["stays", "stays", "stays"], "rev-vdW-DF2": ["stays", "stays", "stays but may not fill its layer"], "optB88-vdW": ["stays", "stays", "stays"]}, "SiOCH": {"note": "These leave out its decomposition, which has no calculated rate.", "r²SCAN+rVV10": ["stays", "stays", "stays"], "rev-vdW-DF2": ["stays", "stays", "stays"], "optB88-vdW": ["stays", "stays", "stays"], "HSE06-D3(BJ)": ["stays", "stays", "stays"], "ωB97M-V": ["stays", "stays", "stays"]}}, "log10_of_the_precursor's_uptake_on_Cu(111)_over_that_on_SiOCH": {"without the inhibitor": {"r²SCAN+rVV10": [0.0, 0.0, -0.2], "rev-vdW-DF2": [-0.9, -1.8, -2.2], "optB88-vdW": [0.0, -0.1, -0.5], "spread": [0.9, 1.8, 2.0]}}, "at_250_C": {"the inhibitor": "By r²SCAN+rVV10, on Cu(111) the inhibitor stays, and on SiOCH it stays. On Cu(111) the layer's form lasts only if the H that it loses is carried off. On Cu(111) NH₃ removes a better-held molecule of the layer in about 10^2 s (C₂H₃O₂* + NH₃ → AcOH + NH₂*, +0.9 eV). What that leaves can differ from the calculated gap. On Cu(111) the layer may decompose far sooner than calculated, by a scission that wasn't searched. On SiOCH NH₃ removes a molecule of the layer in very roughly 10^2 s (C₂H₃O₂* + NH₃ → AcOH + NH₂*, +0.4 eV). What that leaves can differ from the calculated gap. On SiOCH the layer that we call full hides only 12% of the face, not counting any groups of the face's own. On SiOCH no rate is given for the layer's loss by heat.", "without the inhibitor": "By r²SCAN+rVV10, on Cu(111) the precursor is taken up by reacting (Ta(NMe₂)₅ → C₁₀H₂₉N₅Ta* + H*, by C–H scission), at about 10^4 s⁻¹. On Cu(111) that holds only if the H that it loses doesn't return, which is unlikely unless it reacts further, as the step is uphill in free energy even with that H gone as H₂. On SiOCH the precursor is taken up by reacting (O–H* + Ta(NMe₂)₅ → O–Ta(NMe₂)₄* + HNMe₂), at about 10^4 s⁻¹. Its calculated uptake is within tenfold on the two by r²SCAN+rVV10 and optB88-vdW, but at least tenfold faster on SiOCH by rev-vdW-DF2. It's over 1 s⁻¹ on both by all 3 methods."}}, "run_times": {"about": "Measured hours of all the calculations that this pair draws on, most of which other records share. A card is a GPU.", "programs": ["dft", "dft", "PET-MAD-S 1.6.0", "dft-python", "simple-dftd3 1.7"], "r²SCAN+rVV10": {"core_hours": 1897.45}, "rev-vdW-DF2": {"core_hours": 256.71}, "optB88-vdW": {"core_hours": 292.14}, "HSE06-D3(BJ)": {"core_hours": 33.77, "card_hours": 0.1}, "ωB97M-V": {"core_hours": 115.73, "card_hours": 0.18}, "searches, and other runs": {"core_hours": 1166.1, "card_hours": 0.31}}}